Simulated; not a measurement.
{"formula": "Sr2SnSe3F2", "space_group": "Pnma", "property": "electronic permittivity and Born charges", "method": {"name": "HSE06 perturbation theory, with the ions held, on the structure from r²SCAN", "program": "dft", "known_error": "In our tests of HSE06 on 19 crystals without moments, the electronic permittivity was typically 2% from the measured one, and at worst 35% too low."}, "notes": ["Those differ slightly, which adds to the error of any difference between the runs, and can by itself fail a check.", "The indices and the reflectance, at normal incidence, hold well below the gap and above the vibrations, and the polarisability is by Clausius and Mossotti's relation. A single permittivity is a mean over directions, and the single index and the reflectance follow from the mean electronic permittivity. The principal indices are listed lowest first, and the birefringence is their spread.", "Tensors have x along a and y in the plane of a and b, and a Born tensor is that of the atom at its site's listed position, with a row for each direction of the field. An element's sites are numbered in the structure's order.", "The structure's stability wasn't tested in HSE06.", "The values leave out spin–orbit coupling.", "The remaining notes are on the crystal's structure and ground state.", "The gap in r²SCAN is typically 20 to 30% too narrow, by our tests.", "With spin–orbit coupling a gap in r²SCAN is usually too narrow, so it needn't be nearer the real one than the gap without."], "caution": "Some of these results are doubtful; see the notes after them.", "values": {"electronic_permittivity": 4.71, "refractive_index": 2.17, "principal_refractive_indices": [2.103, 2.159, 2.25], "birefringence": 0.147, "reflectance_below_the_gap": 0.136, "electronic_polarisability_Å3_per_formula_unit": 24.3, "electronic_permittivity_tensor": [[5.06, 0, 0], [0, 4.42, 0], [0, 0, 4.66]], "born_charges_e": [{"site": "Sr", "mean": 2.85, "tensor": [[2.61, -0.11, 0], [0.02, 3.31, -0.05], [0.02, 0.15, 2.61]]}, {"site": "Sn", "mean": 2.71, "tensor": [[3.37, 0, 0.69], [0, 2.0, 0], [-0.24, 0, 2.75]]}, {"site": "Se1", "mean": -1.52, "tensor": [[-2.11, 0, -0.31], [0, -0.76, 0], [-0.39, 0, -1.69]]}, {"site": "Se2", "mean": -1.71, "tensor": [[-1.84, -0.17, -0.04], [-0.12, -1.55, 0.09], [0.08, 0.37, -1.74]]}, {"site": "F", "mean": -1.73, "tensor": [[-1.4, 0, 0.02], [-0.01, -2.38, 0], [0.1, 0.01, -1.4]]}]}, "structure": {"cell": {"a": 6.154, "b": 19.469, "c": 6.141}, "sites": [["Sr", "8d", 0.2458, 0.0688, 0.0042], ["Sn", "4c", 0.3517, 0.25, 0.4205], ["Se", "4c", 0.263, 0.25, 0.009], ["Se", "8d", 0.2418, 0.1301, 0.5122], ["F", "8d", 0.0013, 0.0007, 0.7465]], "relaxed_in": "r²SCAN", "starting_structure": "a measured one from the Crystallography Open Database"}, "ground_state": {"method": "r²SCAN", "program": "dft", "energy_above_hull_meV_per_atom": 0, "magnetic_order": "none"}, "notes_on_the_results": {"notes": ["The field's k-mesh was a little too coarse. So HSE06's response is corrected by two thirds of the change that r²SCAN shows from that mesh to a converged one, since HSE06's electronic permittivity changed by about that share in our tests. Uncorrected, the mean electronic permittivity is 4.68.", "The remaining notes are on the crystal's structure and ground state.", "The ground state's band edges weren't searched for again with spin–orbit coupling, so its gap with that may be too wide."]}, "run_times": {"this_property": ["HSE06 single point (32 atoms, 9 k-points): 37 s on 16 vCPUs (AMD EPYC).", "HSE06 DFPT permittivity and Born charges with their ground state (32 atoms, 9 k-points): 24 min on 32 vCPUs (AMD EPYC).", "r²SCAN DFPT permittivity and Born charges with their ground state (32 atoms, 9 k-points): 4.0 min on 16 vCPUs (AMD EPYC).", "r²SCAN DFPT permittivity and Born charges with their ground state (32 atoms, 18 k-points, further k-points of its own for the field's response): 1.9 min on 16 vCPUs (AMD EPYC).", "Together these used 15 vCPU-hours."]}}